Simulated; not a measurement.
{"material": "amorphous Al₅₆Hf₄₄ oxynitride with 5% N", "nominal_atomic_percent": {"Al": 20.91, "Hf": 16.43, "N": 3.13, "O": 59.53}, "how_its_cells_were_made": "The learned potential PET-MAD-S 1.6 cooled 6 melts of about 100 atoms (starting temperature 4100 to 4500 K) at 91 to 98 K/ps, with its pressure corrected to DFT's, to 45% of their starting temperature, and then to 300 K in a few ps. VASP, in r²SCAN+rVV10 without spin, then relaxed each glass's atoms and volume at 0 K. Springs kept the hot anions from pairing. So fast a quench leaves more disorder than a real glass has, and the composition may really crystallise or unmix.", "cells": 6, "density": {"method": "The volume that VASP's r²SCAN+rVV10 gave after the learned potential's quench.", "known_error": "It was 4% from the measured density (root mean square) in 45 oxide glasses and dense films.", "g_per_cm3": 6.49}, "thermal_conductivity": {"method": "Calculated by the harmonic theory of Allen and Feldman, in r²SCAN+rVV10 without spin, by our plane-wave PAW DFT code. That relaxed each cell's atoms again at its volume, to 0.003 eV/Å, and found its force constants by perturbation theory, at 500 eV and Γ. They were interpolated to 4×4×4 wavevectors, with the long-ranged forces of the Born charges. A mode's diffusivity sums its couplings to the others by the heat flux, and we gave that sum's delta function a Gaussian's standard deviation of 1.3 to 1.4 meV, which is four spacings of the lower half of the modes. The modes have Bose–Einstein statistics, and the structure is frozen at every temperature. Anharmonicity, the long free paths of sound waves, any electrons' heat and a film's interfaces are left out.", "known_error": "It usually reads low, and it failed its check on films. For about 55 bulk oxide glasses at room temperature, it gave a median 0.8 of the measured value, and 0.65 to 1.1 for eight in ten. About a quarter of those were measured as diffusivities, which we multiplied by our own heat capacities. For 19 oxide and nitride films the median was 0.8 too, but that range was 0.5 to 1.6, and it predicted the changes between one laboratory's films no better than assuming none. In–Zn and In–Ga–Zn oxides read 0.45 to 0.75, and no oxide of Hf or Zr could be checked. Other temperatures are nearly unchecked, and the cold values can be much lower still, as Si₃N₄'s was at 100 K.", "numerical_tests": "In tests on three to fourteen oxide cells each, other k-points, a higher cutoff or HSE06 moved the value at 300 K by under 2%. Twice the atoms moved Al₂O₃'s by 2%, and SiO₂'s by −1 ± 8%. VASP's force constants, with our own sum, agreed within 3% in two cells.", "at_300_k_w_per_m_k": 0.882, "its_standard_error_over_the_cells": 0.01, "by_cell_at_300_k_w_per_m_k": {"1": 0.866, "2": 0.871, "3": 0.847, "4": 0.94, "5": 0.889, "6": 0.881}, "thermal_diffusivity_at_300_k_mm2_per_s": 0.353, "by_temperature_w_per_m_k": {"100 K": 0.361, "150 K": 0.542, "200 K": 0.688, "250 K": 0.799, "300 K": 0.882, "400 K": 0.99, "500 K": 1.05, "600 K": 1.09}}, "minimum_thermal_conductivity": {"method": "Cahill and Pohl's formula, for comparison, with the speeds of sound from Voigt's averages of VASP's r²SCAN+rVV10 elastic constants. For those a learned potential proposed how the ions follow a strain.", "known_error": "For about 75 oxides and nitrides, the value at 300 K was a median 1.0 times the measured one, and 0.7 to 1.6 for eight in ten. Such cells' Young's moduli average about a fifth under the measured ones, so the speeds are probably a tenth low.", "longitudinal_and_transverse_speeds_km_per_s": [5.69, 3.05], "at_300_k_w_per_m_k": 1.1, "at_high_temperature_w_per_m_k": 1.3}, "thermodynamics": {"method": "Our harmonic sums over the same r²SCAN+rVV10 modes of our DFT code, at constant volume.", "known_error": "They weren't checked against measurements. They leave out anharmonicity, expansion, the glass transition and the configurational entropy.", "heat_capacity_j_per_g_k": {"100 K": 0.136, "150 K": 0.218, "200 K": 0.287, "250 K": 0.343, "300 K": 0.386, "400 K": 0.443, "500 K": 0.477, "600 K": 0.497}, "vibrational_entropy_at_300_k_j_per_k_and_mole_of_atoms": 16.5, "zero_point_energy_mev_per_atom": 80.0}, "vibrations": {"method": "Our sums over the same harmonic r²SCAN+rVV10 modes and Allen–Feldman diffusivities of our DFT code, with the cells pooled. A participation ratio is 1 where all atoms share a mode's energy equally.", "known_error": "They weren't checked against measurements. In four cells of various glasses, VASP's wavenumbers agreed within about 5 cm⁻¹ (root mean square). So small a cell describes the lowest band poorly, and overstates a localised mode's participation ratio.", "columns": ["per cent of the modes", "their mean diffusivity in mm²/s", "per cent of the conductivity at 300 K", "their mean participation ratio at Γ", "per cent of the infrared intensity at Γ, by the Born charges of every cell"], "by_wavenumber_per_cm": {"0 to 100": [6.2, 0.602, 15.1, 0.16, 0.6], "100 to 200": [14.4, 0.349, 19.5, 0.26, 3.5], "200 to 300": [14.0, 0.349, 17.6, 0.41, 9.3], "300 to 400": [13.9, 0.358, 16.0, 0.41, 14.8], "400 to 500": [13.6, 0.343, 13.1, 0.38, 17.5], "500 to 600": [12.1, 0.295, 8.5, 0.36, 20.1], "600 to 700": [9.5, 0.276, 5.1, 0.3, 15.0], "700 to 800": [8.5, 0.255, 3.3, 0.24, 10.7], "800 to 900": [6.0, 0.221, 1.6, 0.16, 6.1], "900 to 1000": [1.7, 0.134, 0.2, 0.06, 2.1], "1000 to 1100": [0.2, 0.016, 0.0, 0.02, 0.3]}}, "dielectric_response": {"method": "Perturbation theory in r²SCAN+rVV10 by our DFT code, on a shifted 2×2×2 mesh, with the ions' part from the harmonic modes at Γ. One soft mode can dominate that part in a cell, so these are medians over every cell.", "known_error": "These weren't themselves checked against measurements. In 356 oxide cells both constants were a median 2% above those of a method in VASP, whose static constant erred by about 25% against measured oxides. That one was 1.6 to 1.8 times too high for five of nine films with much La or Zr, and only 0.4 to 0.6 of the four highest measured constants, those of Nb₂O₅, SrTa₂O₆, LaLuO₃ and a bismuth borate.", "electronic_dielectric_constant": 3.7, "static_dielectric_constant": 13.6, "mean_born_charges_e": {"Al": 2.9, "Hf": 4.66, "N": -2.7, "O": -2.17}}, "run_times": ["r²SCAN+rVV10 relaxation, perturbation theory with a field and Allen–Feldman sums in our DFT code, 6 runs (99 to 102 atoms): 479 to 641 s each on 16 vCPUs (AMD EPYC)."]}